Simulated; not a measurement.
{"formula": "MgCd4O5", "space_group": "I4/m", "property": "Seebeck coefficient against doping and temperature", "of": {"carriers": "electrons"}, "method": {"name": "Boltzmann equation at a constant relaxation time, on r²SCAN's bands with spin–orbit coupling", "program": "The DFT code and BoltzTraP2 26.3.1", "known_error": "In our tests on 18 doped crystals with gaps under 1 eV in r²SCAN, it missed 76 measured coefficients by 24 μV/K in the median, and nine in ten by under 100."}, "notes": ["BoltzTraP2 interpolated the bands from 495 k-points that symmetry leaves distinct, and misses further points near the edges by about 1 meV.", "Each mass is that of one parabolic band with as many electrons and the same conductivity or Seebeck coefficient. Those are of the electrons alone, and count the undoped crystal's own among them.", "The values without an axis are for grains of all orientations side by side.", "While one sign of carrier conducts, the coefficient depends on how the relaxation time changes with energy, and not on its length. The second set of values has scattering in proportion to the density of states, which in doped crystals missed measurements by more, nearly always falling short, and sometimes had the wrong sign.", "The highest power factor is sought among the dopings of 10¹⁷ to 10²¹ per cm³ that give the coefficient the carriers' own sign, and leave the Fermi level within 0.5 eV of the gap.", "Doping only moves the Fermi level in the static crystal's bands, which is crude at 10²¹ per cm³. Phonon drag and polarons are left out, and whether the crystal can be so doped or so heated isn't calculated.", "The remaining notes are on the crystal's structure and ground state.", "The gap of an oxide of Zn, Cd, In or tetravalent Sn in r²SCAN is often half the real one."], "caution": "Some of these results are doubtful; see the notes after them.", "structure": {"cell": {"a": 7.316, "c": 4.623}, "sites": [["Mg", "2a", 0, 0, 0], ["Cd", "8h", 0.2016, 0.4023, 0], ["O", "2b", 0, 0, 0.5], ["O", "8h", 0.0878, 0.7193, 0]], "relaxed_in": "r²SCAN", "starting_structure": "a calculated one from the Alexandria database"}, "values": {"net_doping_per_cm3": [1e+18, 1e+19, 1e+20, 1e+21], "seebeck_coefficient_microvolt_per_K": {"300 K": [-277, -110, -29, null], "600 K": [-327, -182, -57, null], "900 K": [-194, -203, -84, null]}, "seebeck_coefficient_with_scattering_by_density_of_states_microvolt_per_K": {"300 K": [-228, -74, -13, null], "600 K": [-300, -135, -27, null], "900 K": [-229, -168, -44, null]}, "seebeck_coefficient_by_axis_microvolt_per_K": {"a": {"300 K": [-277, -110, -29, null], "600 K": [-343, -182, -57, null], "900 K": [-252, -214, -84, null]}, "c": {"300 K": [-278, -110, -29, null], "600 K": [-296, -181, -57, null], "900 K": [-99, -182, -84, null]}}, "conductivity_over_relaxation_time_1e18_per_ohm_m_s": {"300 K": [0.15, 1.4, 12, null], "600 K": [0.17, 1.4, 12, null], "900 K": [0.76, 1.5, 11, null]}, "conductivity_over_relaxation_time_by_axis_1e18_per_ohm_m_s": {"a": {"300 K": [0.15, 1.4, 12, null], "600 K": [0.17, 1.4, 11, null], "900 K": [0.71, 1.5, 11, null]}, "c": {"300 K": [0.15, 1.4, 12, null], "600 K": [0.18, 1.4, 12, null], "900 K": [0.85, 1.6, 11, null]}}, "undoped_seebeck_coefficient_microvolt_per_K": {"600 K": -287, "900 K": -184}, "undoped_seebeck_coefficient_with_scattering_by_density_of_states_microvolt_per_K": {"600 K": -375, "900 K": -237}, "undoped_seebeck_coefficient_by_axis_microvolt_per_K": {"a": {"600 K": -374, "900 K": -253}, "c": {"600 K": -146, "900 K": -73}}, "undoped_conductivity_over_relaxation_time_1e18_per_ohm_m_s": {"600 K": 0.078, "900 K": 0.7}, "undoped_conductivity_over_relaxation_time_by_axis_1e18_per_ohm_m_s": {"a": {"600 K": 0.072, "900 K": 0.65}, "c": {"600 K": 0.089, "900 K": 0.81}}, "undoped_carriers_of_each_sign_per_cm3": {"600 K": 4.9e+17, "900 K": 4.7e+18}, "fermi_level_above_the_conduction_band_bottom_eV": {"300 K": [-0.01, 0.08, 0.37, null], "600 K": [-0.08, 0.06, 0.36, null], "900 K": [-0.05, 0.03, 0.35, null]}, "conductivity_mass_in_electron_masses": {"300 K": [0.19, 0.2, 0.24, null], "600 K": [0.2, 0.21, 0.24, null], "900 K": [0.21, 0.22, 0.25, null]}, "seebeck_mass_in_electron_masses": {"300 K": [0.18, 0.19, 0.21, null], "600 K": [0.19, 0.19, 0.21, null], "900 K": [0.19, 0.19, 0.21, null]}, "highest_power_factor_over_relaxation_time_1e10_W_per_m_K2_s": {"300 K": 1.7, "600 K": 4.8, "900 K": 8.6}, "doping_at_that_power_factor_per_cm3": {"300 K": 7e+18, "600 K": 2e+19, "900 K": 4e+19}, "seebeck_coefficient_at_that_power_factor_microvolt_per_K": {"300 K": -133, "600 K": -132, "900 K": -127}, "gap_of_these_bands_eV": 0.53}, "ground_state": {"method": "r²SCAN", "program": "dft", "energy_above_hull_meV_per_atom": 45, "magnetic_order": "none"}, "notes_on_the_results": {"notes": ["The undoped crystal's own electrons and holes change the coefficient by 10 μV/K or more up to 10¹⁸ per cm³ at 600 K and up to 10¹⁹ at 900 K, and the second set's often at heavier doping and lower temperature too. Those values hang on the gap, and on giving electrons and holes the same relaxation time. r²SCAN usually makes a gap too narrow. HSE06 gives these bands a gap of 1.33 eV.", "The bands have a gap of 0.53 eV, against a gap of 0.54 eV without spin–orbit coupling.", "Within 0.3 eV of their bottom, the conduction bands have minima at Γ (one valley).", "The undoped values hang on the gap, and the coefficient above all on the assumption that electrons and holes have the same relaxation time. At 300 K the gap is too wide for the sums to give them.", "A null Seebeck coefficient at one doping is where the Fermi level would lie over 0.5 eV beyond the gap, which wasn't calculated."]}, "run_times": {"this_property": ["r²SCAN+SOC single point with band energies, 4 runs (10 atoms, 160 k-points): from 9 s (bands at 50 k-points) to 32 s (bands at 214 k-points) on 16 vCPUs, summing to 77 s.", "BoltzTraP2, band interpolation and Boltzmann transport (10 atoms, 7 bands, 495 irreducible k-points): 30 s on 4 vCPUs (AMD EPYC).", "BoltzTraP2, band interpolation and search for valleys (10 atoms, 7 bands, 495 irreducible k-points): 22 s on 4 vCPUs (AMD EPYC).", "Together these used 24 vCPU-minutes."]}}